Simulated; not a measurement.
{"formula": "CsPb3Br7", "space_group": "C2/m", "property": "orbital make-up of the electronic states", "method": {"name": "r²SCAN+rVV10, with Löwdin's projections of the states", "program": "our DFT code", "known_error": "In our tests on 61 crystals, our DFT code and VASP agreed within 0.05 eV on a centre and 1 point on a share nine times in ten, but another choice of orbitals often changes a share by 10 to 60% of itself, and typically moves a centre by 0.1 eV, or by 0.3 for an early metal's d and 0.7 for a metal's p."}, "notes": ["Our DFT code projects the states on free atoms' orbitals, made orthogonal by Löwdin's method, and our own script averages over energy, so counts and shares are approximate.", "A shell's centre is the mean energy of the middle 80% of its filled states, over all its element's atoms, and its marks are the means around their 10% and 90% points. Its count includes its share of the bonds, so a formally empty shell has one too.", "Energies are from the valence-band top, and states are counted down to −17 eV. A shell may have gaps between its marks, so its centre is a mean and needn't be a level. Weight in a distant band can pull a mark far out, and the centre too.", "The shares of the highest filled and the lowest empty state are means over any states that are degenerate with them. Those within 0.3 eV can differ, since a flatter band nearby can outweigh that state.", "The rest of the states lies in shells that aren't named, such as most elements' outer s, or in no orbital, as between the atoms. Most metals' empty p shells aren't projected on, so their neighbours' counts and shares take in part of that weight.", "The empty d shell of Cs isn't projected on, so the other atoms' shares take in part of that weight.", "These states are calculated without spin–orbit coupling, which would split Br 4p, Cs 5p and Pb 6p.", "The remaining notes are on the crystal's structure and ground state.", "Without spin–orbit coupling, the gap in r²SCAN+rVV10 of a halide of Tl or Pb is typically about 10% too narrow.", "With spin–orbit coupling a gap in r²SCAN+rVV10 is usually too narrow, so it needn't be nearer the real one than the gap without."], "structure": {"cell": {"a": 9.438, "b": 11.027, "c": 7.437, "beta": 104.06}, "sites": [["Cs", "2a", 0, 0, 0], ["Pb", "2b", 0, 0.5, 0], ["Pb", "4h", 0, 0.2728, 0.5], ["Br", "2c", 0, 0, 0.5], ["Br", "4i", 0.3453, 0, 0.3062], ["Br", "8j", 0.1847, 0.2985, 0.2178]], "relaxed_in": "r²SCAN+rVV10", "starting_structure": "a calculated one from the Alexandria database"}, "values": {"filled_shells": {"Cs 5p": {"electrons_per_atom": 6.0, "centre_eV": -6.92, "lower_mark_eV": -7.0, "upper_mark_eV": -6.8}, "Pb 6s": {"electrons_per_atom": 2.0, "centre_eV": -6.48, "lower_mark_eV": -7.6, "upper_mark_eV": -0.7}, "Pb 6p": {"electrons_per_atom": 1.4, "centre_eV": null, "lower_mark_eV": null, "upper_mark_eV": -1.5}, "Br 4p": {"electrons_per_atom": 5.4, "centre_eV": -1.52, "lower_mark_eV": -3.1, "upper_mark_eV": -0.4}}, "shares_within_0.3_eV_of_the_valence_band_top_percent": {"Br 4p": 87, "Pb 6s": 12, "Pb 6p": 1, "the rest": 1}, "shares_within_0.3_eV_of_the_conduction_band_bottom_percent": {"Pb 6p": 81, "Br 4p": 7, "the rest": 11}, "shares_of_the_highest_filled_state_percent": {"Br 4p": 84, "Pb 6s": 15, "the rest": 1}, "shares_of_the_lowest_empty_state_percent": {"Pb 6p": 83, "Br 4p": 4, "the rest": 12}}, "ground_state": {"method": "r²SCAN+rVV10", "program": "our DFT code", "energy_above_hull_meV_per_atom": 44, "magnetic_order": "none"}, "notes_on_the_results": {"notes": ["Part of Pb 6p lies far down, among the s bands, which pull its lower mark down to −13.8 eV, and can pull its centre too, which comes out at −3.68 eV, so neither is given as a value.", "The highest energy at which Cs 5p holds most of the states is −6.78 eV, with no empty range between that and the next filled states."]}, "run_times": {"this_property": ["Our DFT code, r²SCAN+rVV10 single point with density of states (11 atoms, 4×4×4 k-mesh, 8×8×8 k-mesh for the density of states): 42 s on 16 vCPUs (Intel Xeon)."]}}